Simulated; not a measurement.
{"material": "amorphous La₅₂Hf₄₈ oxide", "nominal_atomic_percent": {"Hf": 17.52, "La": 18.98, "O": 63.5}, "how_its_cells_were_made": "The learned potential PET-MAD-S 1.6 cooled 6 melts of about 100 atoms (starting temperature 4400 to 4500 K) at 98 to 290 K/ps, with its pressure corrected to DFT's, to 45% of their starting temperature, and then to 300 K in a few ps. VASP, in r²SCAN+rVV10 without spin, then relaxed each glass's atoms and volume at 0 K. Springs kept the hot anions from pairing. So fast a quench leaves more disorder than a real glass has, and the composition may really crystallise or unmix.", "cell": "Number 1 of 6. One cell's values scatter about the glass's.", "atoms_in_the_cell": {"Hf": 17, "La": 18, "O": 61}, "structure": {"method": "A learned potential's quench, last relaxed in r²SCAN+rVV10 by our DFT code.", "cubic_cell_side_angstrom": 11.204, "positions_angstrom": {"Hf": [[6.66, 10.06, 6.99], [0.65, 2.22, 4.9], [8.58, 2.87, 5.11], [5.17, 1.93, 0.88], [5.76, 4.85, 10.08], [7.06, 2.23, 7.82], [5.6, 8.12, 11.04], [2.76, 3.23, 2.57], [8.32, 1.16, 2.3], [2.5, 5.72, 8.67], [6.33, 4.92, 6.09], [5.4, 1.26, 4.54], [8.57, 3.25, 11.08], [8.81, 8.7, 1.4], [0.63, 8.14, 3.55], [5.13, 7.42, 7.54], [0.96, 0.45, 7.78]], "La": [[3.43, 10.12, 1.59], [10.58, 5.45, 1.45], [0.68, 8.77, 10.77], [0.08, 0.06, 2.03], [3.07, 6.19, 0.92], [0.81, 8.01, 7.25], [9.42, 10.51, 5.29], [6.54, 5.23, 2.52], [3.96, 10.59, 9.19], [2.93, 10.16, 5.23], [9.22, 11.14, 9.66], [6.26, 8.92, 3.81], [9.11, 6.76, 5.25], [10.82, 4.09, 7.83], [3.52, 2.77, 7.31], [3.06, 5.74, 5.02], [1.16, 2.44, 10.69], [8.42, 7.02, 9.17]], "O": [[3.75, 1.12, 5.68], [7.79, 4.73, 4.59], [9.82, 1.44, 3.89], [3.8, 4.99, 2.74], [5.8, 2.86, 5.93], [8.58, 4.2, 1.66], [4.43, 5.3, 7.08], [10.26, 9.22, 2.86], [0.49, 0.25, 5.7], [1.38, 1.76, 3.01], [7.97, 10.44, 2.52], [2.15, 7.83, 4.93], [1.69, 9.95, 3.24], [8.49, 1.39, 6.49], [3.75, 5.18, 10.13], [1.47, 4.34, 1.42], [7.19, 1.53, 0.77], [1.4, 7.64, 1.67], [10.36, 3.95, 10.56], [9.78, 1.67, 0.89], [5.58, 3.34, 8.71], [1.21, 6.76, 9.68], [7.49, 8.78, 11.02], [3.65, 8.68, 10.73], [7.87, 7.36, 2.66], [5.92, 6.79, 9.38], [5.49, 6.06, 4.65], [4.62, 10.75, 3.59], [5.13, 8.86, 6.08], [9.98, 6.5, 7.55], [1.68, 3.89, 8.97], [10.45, 3.59, 5.38], [10.01, 10.04, 0.32], [7.91, 8.76, 5.45], [10.78, 8.54, 5.39], [1.19, 2.37, 6.83], [8.03, 3.88, 6.97], [2.26, 3.55, 4.62], [10.91, 1.46, 8.99], [2.31, 10.12, 7.47], [7.23, 2.13, 3.68], [5.88, 0.53, 7.86], [3.21, 7.51, 7.88], [2.54, 1.22, 8.85], [8.43, 9.94, 7.81], [3.26, 2.53, 0.66], [5.08, 8.48, 1.78], [10.86, 6.37, 3.6], [7.01, 6.55, 7.03], [7.83, 4.93, 10.01], [8.13, 2.05, 9.44], [11.19, 9.92, 8.69], [1.44, 5.58, 6.91], [9.85, 7.35, 0.24], [1.57, 10.92, 0.3], [5.74, 9.1, 8.61], [6.0, 3.7, 0.47], [4.65, 2.19, 2.82], [5.56, 6.26, 0.57], [4.79, 0.15, 0.07], [6.68, 11.06, 5.21]]}}, "density": {"method": "The volume that VASP's r²SCAN+rVV10 gave after the learned potential's quench.", "known_error": "It was 4% from the measured density (root mean square) in 45 oxide glasses and dense films.", "g_per_cm3": 7.69}, "thermal_conductivity": {"method": "Calculated by the harmonic theory of Allen and Feldman, in r²SCAN+rVV10 without spin, by our plane-wave PAW DFT code. That relaxed the cell's atoms again at its volume, to 0.003 eV/Å, and found its force constants by perturbation theory, at 500 eV and Γ. They were interpolated to 4×4×4 wavevectors, with the long-ranged forces of the Born charges. A mode's diffusivity sums its couplings to the others by the heat flux, and we gave that sum's delta function a Gaussian's standard deviation of 0.96 meV, which is four spacings of the lower half of the modes. The modes have Bose–Einstein statistics, and the structure is frozen at every temperature. Anharmonicity, the long free paths of sound waves, any electrons' heat and a film's interfaces are left out.", "known_error": "It usually reads low, and it failed its check on films. For about 55 bulk oxide glasses at room temperature, it gave a median 0.8 of the measured value, and 0.65 to 1.1 for eight in ten. About a quarter of those were measured as diffusivities, which we multiplied by our own heat capacities. For 19 oxide and nitride films the median was 0.8 too, but that range was 0.5 to 1.6, and it predicted the changes between one laboratory's films no better than assuming none. In–Zn and In–Ga–Zn oxides read 0.45 to 0.75, and no oxide of Hf or Zr could be checked. Other temperatures are nearly unchecked, and the cold values can be much lower still, as Si₃N₄'s was at 100 K.", "at_300_k_w_per_m_k": 0.74, "along_x_y_and_z_at_300_k_w_per_m_k": [0.744, 0.726, 0.752], "by_temperature_w_per_m_k": {"100 K": 0.416, "150 K": 0.545, "200 K": 0.636, "250 K": 0.698, "300 K": 0.74, "400 K": 0.792, "500 K": 0.819, "600 K": 0.835}}, "dielectric_response": {"method": "Perturbation theory in r²SCAN+rVV10 by our DFT code, on a shifted 2×2×2 mesh, with the ions' part from the harmonic modes at Γ. One soft mode can dominate that part in a cell.", "known_error": "These weren't themselves checked against measurements. In 356 oxide cells both constants were a median 2% above those of a method in VASP, whose static constant erred by about 25% against measured oxides. That one was 1.6 to 1.8 times too high for five of nine films with much La or Zr, and only 0.4 to 0.6 of the four highest measured constants, those of Nb₂O₅, SrTa₂O₆, LaLuO₃ and a bismuth borate.", "electronic_dielectric_constant": 4.26, "static_dielectric_constant": 26.2, "mean_born_charges_e": {"Hf": 4.77, "La": 4.19, "O": -2.56}}, "notes_on_the_results": {"remarks": ["2 of the 6 melts showed Bragg peaks at first, and ended amorphous only when cooled again, faster."]}, "run_times": ["r²SCAN+rVV10 relaxation, perturbation theory with a field and Allen–Feldman sums in our DFT code (96 atoms): 738 s on 16 vCPUs (AMD EPYC)."]}